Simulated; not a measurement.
{"series": "Core levels after a step on several surfaces: first Si₂Cl₆ binds at X–H and loses Cl as HCl; and in this step NH₃ replaces the grafted group's Cl with NH₂, releasing HCl", "what_changes": "the surface", "about": "These values are gathered from the members' own records, and the series may have further members that aren't given here. A pair of members is compared in the methods that have both. The methods disagree on it if two put it in opposite orders, each by more than any stated margin, and it's otherwise too close to tell if one is within that margin. Signs are counted likewise. A percentage is null where the mean size is within the margin. Agreement between methods doesn't show that they're right.", "quantities": [{"quantity": "Si 2p3/2 binding energy from the clean face's vacuum level, in eV", "methods_and_checks": ["Plane-wave PAW DFT in VASP 6.6.1, as the difference of total energies with and without a core hole, corrected on a surface for the hole's periodic images. Each functional takes the same structure, which r²SCAN+rVV10 in our DFT code relaxed, mostly from a learned potential's proposal. Each element's binding energies are tied to one measured line, so the functionals' agreement on their size shows little, and it's their changes between members that test them. The runs have a frozen core, and on our test molecules r²SCAN's 2p shifts of Al, Si, P and S were on average 6 to 7% larger than all-electron PySCF's, by up to 0.6 eV, and some metals' were off by as large a share or more. A small shift whose initial- and final-state parts nearly cancel can be off by a larger one. A member with unlike atoms of an element gives the sort that its note names. Unless the quantity names an element, that atom can be of another element from one member to the next, as the one that binds comes first. Outside metals each face has its own zero, its vacuum level, so a change of binding energy between faces includes that of their potentials, and spectra wouldn't show it as it stands. Members can differ in their site and coverage, and their own records have the known errors."], "members": [{"member": "α-cristobalite SiO₂(101) with 4.9 single silanols per nm²", "note": "2p3/2 of Si in Cl4H2NSi2, bonded to N, Cl and Si, and to O of the surface; its sort is unchecked against measurements", "r²SCAN": 108.17, "HSE06": 108.26, "PBEsol": 108.03}, {"member": "β-Si₃N₄(0001) with 6.0 NH₂ and 6.0 NH per nm²", "note": "2p3/2 of Si in Cl4H2NSi2, bonded to N, Cl and Si, and to N of the surface; its sort is unchecked against measurements", "r²SCAN": 105.76, "HSE06": 105.85, "PBEsol": 105.65}], "agreement": {"margin": 0.1, "all methods": {"on_each_member's_sign": {"agree": 2, "disagree": 0}, "on_each_pair's_order": {"agree": 1, "disagree": 0}}, "HSE06 against r²SCAN": {"on_each_member's_sign": {"agree": 2, "disagree": 0}, "on_each_pair's_order": {"agree": 1, "disagree": 0}, "mean_difference": 0.09, "mean_absolute_difference_as_percent_of_the_mean_size": 0.1, "mean_absolute_difference_in_changes_between_members_as_percent_of_their_mean_size": 0.0}, "PBEsol against r²SCAN": {"on_each_member's_sign": {"agree": 2, "disagree": 0}, "on_each_pair's_order": {"agree": 1, "disagree": 0}, "mean_difference": -0.125, "mean_absolute_difference_as_percent_of_the_mean_size": 0.1, "mean_absolute_difference_in_changes_between_members_as_percent_of_their_mean_size": 1.2}}}, {"quantity": "Cl 2p3/2 binding energy from the clean face's vacuum level, in eV", "methods_and_checks": ["Plane-wave PAW DFT in VASP 6.6.1, as the difference of total energies with and without a core hole, corrected on a surface for the hole's periodic images. Each functional takes the same structure, which r²SCAN+rVV10 in our DFT code relaxed, mostly from a learned potential's proposal. Each element's binding energies are tied to one measured line, so the functionals' agreement on their size shows little, and it's their changes between members that test them. The runs have a frozen core, and on our test molecules r²SCAN's 2p shifts of Al, Si, P and S were on average 6 to 7% larger than all-electron PySCF's, by up to 0.6 eV, and some metals' were off by as large a share or more. A small shift whose initial- and final-state parts nearly cancel can be off by a larger one. A member with unlike atoms of an element gives the sort that its note names. Unless the quantity names an element, that atom can be of another element from one member to the next, as the one that binds comes first. Outside metals each face has its own zero, its vacuum level, so a change of binding energy between faces includes that of their potentials, and spectra wouldn't show it as it stands. Members can differ in their site and coverage, and their own records have the known errors."], "members": [{"member": "α-cristobalite SiO₂(101) with 4.9 single silanols per nm²", "note": "2p3/2 of Cl in Cl4H2NSi2, bonded to Si; the mean of 1 at 205.72 and 3 at 206.13 in r²SCAN; its sort is unchecked against measurements", "r²SCAN": 206.03, "HSE06": 206.04, "PBEsol": 205.97}, {"member": "β-Si₃N₄(0001) with 6.0 NH₂ and 6.0 NH per nm²", "note": "2p3/2 of Cl in Cl4H2NSi2, bonded to Si; the mean of 1 at 203.77 and 3 at 204.32 in r²SCAN; its sort is unchecked against measurements", "r²SCAN": 204.18, "HSE06": 204.18, "PBEsol": 204.12}], "agreement": {"margin": 0.1, "all methods": {"on_each_member's_sign": {"agree": 2, "disagree": 0}, "on_each_pair's_order": {"agree": 1, "disagree": 0}}, "HSE06 against r²SCAN": {"on_each_member's_sign": {"agree": 2, "disagree": 0}, "on_each_pair's_order": {"agree": 1, "disagree": 0}, "mean_difference": 0.005, "mean_absolute_difference_as_percent_of_the_mean_size": 0.0, "mean_absolute_difference_in_changes_between_members_as_percent_of_their_mean_size": 0.5}, "PBEsol against r²SCAN": {"on_each_member's_sign": {"agree": 2, "disagree": 0}, "on_each_pair's_order": {"agree": 1, "disagree": 0}, "mean_difference": -0.06, "mean_absolute_difference_as_percent_of_the_mean_size": 0.0, "mean_absolute_difference_in_changes_between_members_as_percent_of_their_mean_size": 0.0}}}, {"quantity": "N 1s binding energy from the clean face's vacuum level, in eV", "methods_and_checks": ["Plane-wave PAW DFT in VASP 6.6.1, as the difference of total energies with and without a core hole, corrected on a surface for the hole's periodic images. Each functional takes the same structure, which r²SCAN+rVV10 in our DFT code relaxed, mostly from a learned potential's proposal. Each element's binding energies are tied to one measured line, so the functionals' agreement on their size shows little, and it's their changes between members that test them. The runs have a frozen core, and on our test molecules r²SCAN's 2p shifts of Al, Si, P and S were on average 6 to 7% larger than all-electron PySCF's, by up to 0.6 eV, and some metals' were off by as large a share or more. A small shift whose initial- and final-state parts nearly cancel can be off by a larger one. A member with unlike atoms of an element gives the sort that its note names. Unless the quantity names an element, that atom can be of another element from one member to the next, as the one that binds comes first. Outside metals each face has its own zero, its vacuum level, so a change of binding energy between faces includes that of their potentials, and spectra wouldn't show it as it stands. Members can differ in their site and coverage, and their own records have the known errors."], "members": [{"member": "α-cristobalite SiO₂(101) with 4.9 single silanols per nm²", "note": "1s of N in Cl4H2NSi2, bonded to 2 H and Si; its sort is unchecked against measurements", "r²SCAN": 404.92, "HSE06": 404.95, "PBEsol": 404.91}, {"member": "β-Si₃N₄(0001) with 6.0 NH₂ and 6.0 NH per nm²", "note": "1s of N in Cl4H2NSi2, bonded to 2 H and Si; its sort is unchecked against measurements", "r²SCAN": 402.49, "HSE06": 402.49, "PBEsol": 402.48}], "agreement": {"margin": 0.1, "all methods": {"on_each_member's_sign": {"agree": 2, "disagree": 0}, "on_each_pair's_order": {"agree": 1, "disagree": 0}}, "HSE06 against r²SCAN": {"on_each_member's_sign": {"agree": 2, "disagree": 0}, "on_each_pair's_order": {"agree": 1, "disagree": 0}, "mean_difference": 0.015, "mean_absolute_difference_as_percent_of_the_mean_size": 0.0, "mean_absolute_difference_in_changes_between_members_as_percent_of_their_mean_size": 1.2}, "PBEsol against r²SCAN": {"on_each_member's_sign": {"agree": 2, "disagree": 0}, "on_each_pair's_order": {"agree": 1, "disagree": 0}, "mean_difference": -0.01, "mean_absolute_difference_as_percent_of_the_mean_size": 0.0, "mean_absolute_difference_in_changes_between_members_as_percent_of_their_mean_size": 0.0}}}, {"quantity": "shift from the substrate's own line, of a surface atom that the species has changed, in eV", "methods_and_checks": ["Plane-wave PAW DFT in VASP 6.6.1, as the difference of total energies with and without a core hole, corrected on a surface for the hole's periodic images. Each functional takes the same structure, which r²SCAN+rVV10 in our DFT code relaxed, mostly from a learned potential's proposal. Each element's binding energies are tied to one measured line, so the functionals' agreement on their size shows little, and it's their changes between members that test them. The runs have a frozen core, and on our test molecules r²SCAN's 2p shifts of Al, Si, P and S were on average 6 to 7% larger than all-electron PySCF's, by up to 0.6 eV, and some metals' were off by as large a share or more. A small shift whose initial- and final-state parts nearly cancel can be off by a larger one. A member with unlike atoms of an element gives the sort that its note names. Unless the quantity names an element, that atom can be of another element from one member to the next, as the one that binds comes first. Outside metals each face has its own zero, its vacuum level, so a change of binding energy between faces includes that of their potentials, and spectra wouldn't show it as it stands. Members can differ in their site and coverage, and their own records have the known errors."], "members": [{"member": "α-cristobalite SiO₂(101) with 4.9 single silanols per nm²", "note": "1s of surface O bonded to Si, and to Si of the species; its sort is unchecked against measurements", "r²SCAN": 0.11, "HSE06": 0.1, "PBEsol": 0.13}, {"member": "β-Si₃N₄(0001) with 6.0 NH₂ and 6.0 NH per nm²", "note": "1s of surface N bonded to H and Si, and to Si of the species; its sort is unchecked against measurements", "r²SCAN": 1.14, "HSE06": 1.15, "PBEsol": 1.07}], "agreement": {"margin": 0.1, "all methods": {"on_each_member's_sign": {"agree": 1, "disagree": 0, "too_close_to_tell": 1}, "on_each_pair's_order": {"agree": 1, "disagree": 0}}, "HSE06 against r²SCAN": {"on_each_member's_sign": {"agree": 1, "disagree": 0, "too_close_to_tell": 1}, "on_each_pair's_order": {"agree": 1, "disagree": 0}, "mean_difference": 0.0, "mean_absolute_difference_as_percent_of_the_mean_size": 1.6, "mean_absolute_difference_in_changes_between_members_as_percent_of_their_mean_size": 1.9}, "PBEsol against r²SCAN": {"on_each_member's_sign": {"agree": 2, "disagree": 0}, "on_each_pair's_order": {"agree": 1, "disagree": 0}, "mean_difference": -0.025, "mean_absolute_difference_as_percent_of_the_mean_size": 7.2, "mean_absolute_difference_in_changes_between_members_as_percent_of_their_mean_size": 8.7}}}]}